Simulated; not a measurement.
{"formula": "Cu3Fe2(SeO3)6", "space_group": "P2_1/c", "property": "Bader charges", "method": {"name": "r²SCAN+U (U = 3 eV on Cu and 2.5 eV on Fe), with Bader's analysis of the density", "program": "our DFT code", "known_error": "In our tests on over 100 crystals, our DFT code's and VASP's mean charges of an element differed by 0.01 e in the median, and by about 0.3 e at most, in perchlorates, where our DFT code's match a calculation with all the electrons."}, "notes": ["Sites are numbered by element in the order of the structure's list, and are given only where an element's atoms differ by 0.05 e or more.", "A Bader charge is not an oxidation state: in a salt it's usually smaller, and in an alloy it also counts how the atoms share the space.", "Our own script averages the atoms' charges, and gives any maximum of the density on a bond between two like atoms of a non-metal or metalloid to those atoms.", "The remaining notes are on the crystal's structure and ground state.", "In our tests on ten oxides and oxychlorides of divalent Cu, the gap in r²SCAN with a U missed measured ones by 0.4 eV on average, and was from 1.0 too narrow to 0.4 too wide.", "r²SCAN+U can choose the wrong magnetic order, or give one to a crystal that really has none.", "Where Cu is beyond divalent, the gap and the moments can be false: r²SCAN with a U gave both to LaCuO₃, whose films are paramagnetic metals (Wang et al., arXiv:2504.07369, 2025)."], "values": {"mean_charges_e": {"Cu": 1.28, "Fe": 1.98, "Se": 2.1, "O": -1.13}, "charges_of_unlike_sites_e": {"O1": -1.1, "O2": -1.08, "O3": -1.13, "O4": -1.14, "O5": -1.16, "O6": -1.15, "O7": -1.15, "O8": -1.13, "O9": -1.15}, "mean_basin_volumes_Å3": {"Cu": 10.6, "Fe": 7.7, "Se": 15.1, "O": 14.1}}, "structure": {"cell": {"a": 12.476, "b": 8.238, "c": 7.652, "beta": 96.08}, "sites": [["Cu", "2a", 0, 0, 0], ["Cu", "4e", 0.1193, 0.1244, 0.367], ["Fe", "4e", 0.3244, 0.5064, 0.1318], ["Se", "4e", 0.1045, 0.6878, 0.1853], ["Se", "4e", 0.2832, 0.0978, 0.0525], ["Se", "4e", 0.4561, 0.6992, 0.8589], ["O", "4e", -0.0019, 0.7328, 0.5434], ["O", "4e", 0.0173, 0.5368, 0.2451], ["O", "4e", 0.1759, 0.0347, 0.1531], ["O", "4e", 0.1724, 0.5935, 0.0352], ["O", "4e", 0.2475, 0.0138, 0.8534], ["O", "4e", 0.2479, 0.1995, 0.5077], ["O", "4e", 0.3688, 0.734, 0.1875], ["O", "4e", 0.3885, 0.5283, 0.9092], ["O", "4e", 0.4454, 0.1143, 0.7534]], "relaxed_in": "r²SCAN+U (U = 3 eV on Cu and 2.5 eV on Fe)", "starting_structure": "a measured one from the Crystallography Open Database"}, "ground_state": {"method": "r²SCAN+U", "program": "our DFT code", "energy_above_hull_meV_per_atom": 0, "magnetic_order": "antiferromagnetic"}, "run_times": {"this_property": ["Our DFT code, r²SCAN+U single point with Bader charges (58 atoms, 60 k-points, spin-polarised): 9.0 min on 16 vCPUs (AMD EPYC)."]}}